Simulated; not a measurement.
{"title": "The residual resistivity of W2N (fcc metal with ordered N in half of its octahedral holes) with Cl on sites of N, 3.1 for each 100 of all its sites, which is 9% of its N sites", "composition, at.%": {"W": 66.7, "N": 30.2, "Cl": 3.1}, "the perfect crystal": "W2N (fcc metal with ordered N in half of its octahedral holes), I4_1/amd (141)", "series": ["The residual resistivity of W2N (fcc metal with ordered N in half of its octahedral holes) with Cl on sites of N", "The residual resistivity of W2N (fcc metal with ordered N in half of its octahedral holes) with defects, about 3 for each 100 of all the crystal's sites", "The residual resistivity of nitrides with Cl on sites of N, about 3 for each 100 of all the crystal's sites"], "method": "The Kubo–Greenwood formula, summed by our own script on the levels and velocities of plane-wave PAW DFT in VASP 6.6.1, in r²SCAN, PBEsol and LDA, all on structures that PBEsol relaxed at 520 eV on 2×2×2 k-points. Each method has one self-consistent run on each cell, on 8 other inequivalent k-points, at 400 eV, with a Gaussian smearing of 0.1 eV and the PBE PAW datasets N, Cl and W. The runs have no spin, and no moments were tried. A periodic cell conducts perfectly by itself, so each one's conductivity, as a mean over directions, was summed with an added scattering rate η of 0.1 to 0.5 eV (a Lorentzian's half width), and fitted to 1/(ρ + aη) + cη. The result is the cells' mean ρ, and the extrapolation is our own. The atoms are at rest, so it leaves out phonons, as well as grain boundaries, surfaces, spin–orbit coupling and localisation beyond the cell.", "structures found by": "Three supercells of different shapes each had 128 W and 64 N sites. In each, 6 random N atoms were replaced by Cl. Each cell was shaken and relaxed on the learned potential PET-MAD, and PBEsol then relaxed its atoms and its cell. The disorder is frozen in, and wasn't annealed. We didn't calculate whether the crystal would hold so much, or would hold it in this form, so a real film may instead have other defects, clusters or a second phase.", "our tests": "We compared about 680 of our results with about 3 defects for each 100 sites, in PBEsol, with the dilute limit by another method and program, which they needn't match exactly. In hosts with ample carriers, about 530 defects with no spin gave a median of 0.99 times that limit, with four fifths between 0.78 and 1.22 times, and all between 0.3 and 2.5. Another 70 weak scatterers, whose limit is under 5 µΩ·cm, gave 0.8 to 2.3 times, and 34 that were run with spin 0.2 to 1.9. In semimetals and other hosts with few carriers, 46 gave 0.1 to 3.3 times. That leaves out the cases that we call unresolved and ten whose guests lay in another place, and no larger amount was compared. The functionals share these errors, so their spread is no bound on them.", "lab check": "This method narrowly passed its lab check on crystals. r²SCAN (or PBEsol, for three with moments) was off by a factor of 1.32 on average, where our limit for passing is 1.35, against the measured residual resistivities of 21 crystals with 2 to 26% of vacancies or solutes. It gave 0.6 to 1.3 times the measured value, but 3.5 times for one nitride whose perfect crystal is unstable. It put in the right order all ten pairs that differ only in amount, and whose measured values differ by over 20%. None had interstitials or exchanged atoms, and none was of NiAl, TiN, Ru, Mo, Rh or Ir.", "doubts": ["Some of these results are doubtful; see the notes after them."], "results": {"r²SCAN": {"the residual resistivity, in µΩ·cm": 92.6, "the same from each cell alone, µΩ·cm": [96.8, 100, 81.0], "the same from η of 0.2 to 0.6 eV, µΩ·cm": 94.1, "the same for the perfect crystal, which should give zero, µΩ·cm": 2.6, "states at the Fermi level, per eV and atom": 0.49, "the perfect crystal's states there": 0.56}, "PBEsol": {"the residual resistivity, in µΩ·cm": 88.5, "the same from each cell alone, µΩ·cm": [93.4, 95.0, 77.2], "the same from η of 0.2 to 0.6 eV, µΩ·cm": 89.9, "the same for the perfect crystal, which should give zero, µΩ·cm": 2.8, "states at the Fermi level, per eV and atom": 0.53, "the perfect crystal's states there": 0.6}, "LDA": {"the residual resistivity, in µΩ·cm": 87.8, "the same from each cell alone, µΩ·cm": [92.6, 94.1, 76.6], "the same from η of 0.2 to 0.6 eV, µΩ·cm": 89.2, "the same for the perfect crystal, which should give zero, µΩ·cm": 2.8, "states at the Fermi level, per eV and atom": 0.53, "the perfect crystal's states there": 0.6}}, "the methods' range, as % of their mean": 5, "the resistivity over the number of defects for each 100 of all the sites, µΩ·cm": {"r²SCAN": 30, "PBEsol": 28, "LDA": 28}, "each element's rough share of the states at the Fermi level within the atoms' spheres, in r²SCAN, %": {"W": 94, "N": 5, "Cl": 0}, "the relaxed cells, in PBEsol": {"density, g/cm³": 17.3, "the perfect crystal's density, g/cm³": 17.8, "swelling over the perfect crystal with as many sites, % by volume (unsure by 0.5 points or more)": 3.2, "the largest principal strain of any cell against the perfect crystal, at equal volumes, % (unsure by up to 2 points)": 3.5, "rms move of the atoms from their sites, Å": 0.19, "shortest and typical distance from an atom of the first element to the nearest of the second, Å": {"Cl–Cl": [2.62, 4.94], "Cl–N": [2.55, 2.66], "Cl–W": [2.22, 2.26], "N–N": [2.62, 2.79], "N–W": [1.98, 2.09], "W–W": [2.51, 2.73]}}, "the first cell": {"vectors, Å": [[-6.324, -10.591, -4.159], [10.577, -6.368, -4.176], [2.087, -6.297, 12.314]], "atoms, Å": [["N", 2.2, -14.86, -4.41], ["N", 2.03, -19.1, 4.01], ["N", 2.1, -16.9, 6.04], ["N", 4.19, -16.89, -0.03], ["N", 4.23, -14.81, 1.88], ["N", 6.38, -14.85, -4.23], ["N", 6.24, -12.65, -2.19], ["N", 6.3, -16.9, 6.27], ["N", -4.13, -12.68, 0.01], ["N", 6.35, -16.91, -2.3], ["N", -2.1, -10.66, -4.35], ["N", -2.08, -8.41, -1.95], ["N", -2.13, -12.67, 6.13], ["N", 0.0, -12.63, 0.35], ["N", 0.01, -10.59, 2.19], ["N", 2.16, -10.64, -4.39], ["N", 2.12, -8.44, -2.04], ["N", 2.16, -14.82, 4.13], ["N", 2.03, -12.71, 6.0], ["N", 4.12, -12.69, -0.03], ["N", 4.27, -10.55, 1.98], ["N", 6.37, -10.61, -4.06], ["N", 6.38, -8.47, -2.24], ["N", 6.35, -14.73, 3.99], ["N", 6.31, -12.7, 6.18], ["N", 8.5, -12.64, 0.03], ["N", 8.44, -10.56, 1.97], ["N", -2.15, -10.43, 4.14], ["N", 8.43, -14.8, 1.99], ["N", 0.02, -8.43, -0.19], ["N", 0.0, -10.52, 10.48], ["N", 2.07, -10.56, 4.22], ["N", 2.14, -8.49, 6.13], ["N", 4.23, -8.48, 0.07], ["N", 4.29, -6.37, 1.86], ["N", 4.31, -12.72, 8.13], ["N", 2.09, -4.22, -2.13], ["N", 6.32, -10.51, 3.95], ["N", 6.33, -8.51, 6.19], ["N", 8.49, -8.47, -0.07], ["N", 2.11, -16.94, -2.19], ["N", 8.43, -12.7, 8.11], ["N", 6.33, -4.23, -2.31], ["N", 10.51, -10.56, 4.14], ["N", 4.3, -19.04, 1.88], ["N", 0.0, -4.25, -0.24], ["N", 0.04, -2.04, 2.13], ["N", -0.03, -8.36, 8.36], ["N", 10.59, -12.66, 6.02], ["N", 2.0, -6.28, 4.13], ["N", 2.13, -4.21, 5.97], ["N", 4.19, -4.27, -0.29], ["N", 4.2, -8.51, 8.01], ["N", -2.12, -16.78, 6.14], ["N", -0.01, -16.82, -0.22], ["N", 0.02, -14.86, 1.76], ["N", 2.09, -6.37, 12.2], ["N", 4.26, -14.81, -6.09], ["Cl", 1.86, -12.66, -1.55], ["Cl", 6.33, -19.01, 3.51], ["Cl", -2.08, -14.73, 4.47], ["Cl", -0.04, -6.26, 2.55], ["Cl", 0.03, -12.62, 7.67], ["Cl", -1.87, -12.67, -1.55], ["W", 2.1, -14.86, -2.29], ["W", 4.27, -14.78, -4.0], ["W", 4.21, -14.78, -0.27], ["W", 2.09, -14.96, 1.97], ["W", 2.08, -19.02, 6.17], ["W", 4.08, -19.07, 4.05], ["W", 2.26, -12.74, -4.38], ["W", 0.0, -12.98, -2.79], ["W", 4.2, -16.93, 2.12], ["W", 6.29, -16.78, -0.14], ["W", 6.41, -16.77, 4.12], ["W", 4.22, -16.94, 5.82], ["W", 6.34, -14.78, -2.07], ["W", -2.1, -8.41, 0.17], ["W", 8.47, -14.73, -0.14], ["W", 6.33, -14.8, 1.84], ["W", 4.24, -12.7, -6.06], ["W", -2.12, -12.48, 8.5], ["W", 6.34, -12.72, -4.34], ["W", 4.22, -12.71, -2.21], ["W", -4.37, -12.67, 2.16], ["W", -2.05, -12.63, 0.67], ["W", -2.21, -12.45, 3.84], ["W", 6.36, -19.08, 1.28], ["W", -2.15, -10.45, -2.18], ["W", 0.04, -10.59, -4.15], ["W", 0.04, -10.49, 0.09], ["W", -2.14, -10.35, 2.0], ["W", -2.17, -14.73, 6.73], ["W", 0.14, -15.03, 3.91], ["W", 0.07, -14.91, 8.23], ["W", -4.21, -8.47, -2.21], ["W", 0.02, -12.73, 2.39], ["W", 2.06, -12.63, 0.66], ["W", 2.3, -12.69, 3.88], ["W", -0.05, -12.76, 5.44], ["W", 2.15, -10.48, -2.23], ["W", 4.25, -10.59, -3.96], ["W", 4.21, -10.6, -0.17], ["W", 2.14, -10.45, 2.1], ["W", 2.12, -14.81, 6.26], ["W", 4.23, -14.78, 4.04], ["W", 4.22, -14.85, 8.08], ["W", 0.02, -8.46, -2.3], ["W", 4.4, -12.67, 2.13], ["W", 6.32, -12.67, -0.02], ["W", 6.3, -12.63, 4.03], ["W", 4.2, -12.71, 6.0], ["W", 6.34, -10.57, -1.93], ["W", 8.49, -10.61, -3.92], ["W", 8.43, -10.57, -0.2], ["W", 6.35, -10.6, 1.79], ["W", 6.35, -14.8, 6.14], ["W", 8.46, -14.8, 4.13], ["W", 6.35, -8.5, -4.35], ["W", 4.27, -8.48, -2.1], ["W", 8.27, -12.68, 2.2], ["W", -0.02, -6.34, 4.79], ["W", 10.54, -12.68, 3.85], ["W", 8.47, -12.69, 5.97], ["W", -2.15, -10.56, 6.27], ["W", -0.01, -10.42, 4.27], ["W", -0.16, -10.45, 8.35], ["W", 8.43, -16.88, 6.11], ["W", 0.0, -8.52, 1.96], ["W", 2.14, -8.44, 0.13], ["W", 2.11, -8.37, 3.99], ["W", -0.02, -8.56, 6.2], ["W", -2.12, -6.29, -1.85], ["W", 2.28, -12.77, 8.18], ["W", 0.09, -6.34, -0.24], ["W", 8.29, -12.78, -2.15], ["W", 2.06, -10.6, 6.33], ["W", 4.17, -10.59, 4.12], ["W", 4.24, -10.56, 8.03], ["W", 2.08, -10.62, 9.97], ["W", 4.19, -8.46, 2.23], ["W", 6.33, -8.46, -0.09], ["W", 6.37, -8.42, 4.02], ["W", 4.22, -8.45, 5.86], ["W", 2.11, -6.36, -2.02], ["W", 6.34, -12.7, 8.3], ["W", 4.24, -6.35, -0.26], ["W", 2.25, -6.33, 1.93], ["W", 6.31, -10.58, 6.1], ["W", 8.44, -10.56, 4.12], ["W", 8.45, -10.6, 7.9], ["W", 4.24, -4.28, -2.36], ["W", 8.47, -8.45, 2.08], ["W", 10.6, -8.43, 0.1], ["W", 4.08, -18.99, -0.26], ["W", 2.14, -19.03, 1.84], ["W", 6.38, -6.39, -2.08], ["W", 10.54, -12.7, 8.19], ["W", 8.45, -6.37, -0.18], ["W", 6.34, -6.27, 1.8], ["W", 10.55, -10.55, 6.27], ["W", -4.38, -14.88, 3.92], ["W", 6.26, -21.29, 4.1], ["W", 2.1, -14.86, -6.48], ["W", 0.15, -4.07, 1.92], ["W", 2.1, -4.25, 0.02], ["W", 2.16, -4.19, 3.87], ["W", 10.58, -10.44, 2.0], ["W", 10.56, -14.81, 6.28], ["W", 2.05, -8.42, 8.26], ["W", 0.0, -2.16, -0.06], ["W", 8.47, -8.46, -2.21], ["W", 2.26, -6.36, 6.27], ["W", 4.22, -6.26, 4.07], ["W", 4.24, -6.47, 8.1], ["W", 2.11, -6.33, 10.03], ["W", 4.24, -4.25, 1.84], ["W", 0.03, -14.95, -4.34], ["W", 0.01, -14.71, -0.38], ["W", -2.04, -15.03, 1.81], ["W", 4.16, -8.41, 10.22], ["W", 6.31, -8.44, 8.31], ["W", -2.26, -12.79, -4.43], ["W", -4.19, -12.67, -2.19], ["W", -0.01, -17.01, 1.93], ["W", 2.1, -16.88, -0.02], ["W", 2.12, -16.99, 3.89], ["W", -0.02, -16.96, 5.86], ["W", 4.3, -16.91, -6.27], ["W", -4.2, -10.7, -4.02], ["W", -4.18, -10.58, -0.25], ["W", 4.25, -16.96, -2.19]]}, "notes_on_the_results": {"doubts": ["In our other runs this crystal has imaginary harmonic phonons in PBEsol, though those hadn't converged with their meshes, and the perfect supercell's atoms moved little here. ", "A cell changed its shape by 3%, which a film's surroundings might not allow."]}, "run_times": ["relaxations with the learned potential PET-MAD, and not DFT, 4 runs (192 atoms): 22 to 132 s each on 4 vCPUs (AMD EPYC, Intel Xeon).", "PBEsol relaxation, in VASP, 10 runs (192 atoms): 755 to 6,900 s each on 32 vCPUs (AMD EPYC, Intel Xeon).", "r²SCAN single point with optical matrix elements, in VASP, 6 runs (192 atoms): 1,267 to 2,904 s each on 32 vCPUs (AMD EPYC, Intel Xeon).", "PBEsol single point with optical matrix elements, in VASP, 6 runs (192 atoms): 1,005 to 1,898 s each on 32 vCPUs (AMD EPYC, Intel Xeon).", "LDA single point with optical matrix elements, in VASP, 6 runs (192 atoms): 734 to 1,823 s each on 32 vCPUs (AMD EPYC, Intel Xeon)."]}